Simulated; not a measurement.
{"formula": "SnTe", "space_group": "Fm-3m", "property": "the elastic constants, and the bulk, shear and Young's moduli", "method": {"name": "small strains, starting from the crystal as relaxed in vdW-DF2", "program": "VASP 6.6.1", "run_in": "vdW-DF2", "as_run": ["VASP strained the relaxed crystal, in vdW-DF2."], "in_general": "The cell is strained slightly along each independent direction, its atoms are relaxed, and the elastic constants are read from the stresses, in the ground state's own method and magnetic order. The moduli are Hill's means for a dense polycrystal at 0 K. They say how a perfect crystal gives at first, and nothing of when it yields or breaks. Our DFT code, VASP or ABINIT gives the forces and stresses, and our own scripts fit the constants to them. Outside our DFT code they also relax the atoms, and they correct VASP's stress for its cutoff."}, "notes": ["VASP strained the relaxed crystal, in vdW-DF2."], "values": {"bulk_modulus_in_GPa": 32, "shear_modulus_in_GPa": 22, "Young's_modulus_in_GPa": 54}, "structure": {"cell": {"a": 6.672}, "sites": [["Sn", "4a", 0, 0, 0], ["Te", "4b", 0.5, 0.5, 0.5]], "relaxed_in": "vdW-DF2", "starting_structure": "a measured one from the Crystallography Open Database"}, "notes_on_the_results": {"notes": ["Elastic constants in GPa (atoms relaxed under strains of about 1%): C₁₁ = 85.0, C₁₂ = 6.1, C₄₄ = 14.5.", "A polycrystal, by Hill's mean: bulk modulus 32.4 GPa, shear modulus 21.9 GPa, Young's modulus 53.7 GPa, Poisson's ratio 0.22."]}, "run_times": {"this_calculation": ["The learned potential PET-OMat, finite-difference Hessian to precondition DFT's relaxation, 2 runs (2 atoms): 1 s each on 4 vCPUs (AMD EPYC).", "VASP, vdW-DF2 relaxation in a fixed cell for the elastic constants, 2 runs (2 atoms, 9×9×9 k-mesh, 1 step): 27 to 36 s each on 16 vCPUs (AMD EPYC).", "Together these used 17 vCPU-minutes."]}}